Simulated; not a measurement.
{"formula": "KCaNiCl6", "space_group": "C2", "property": "effective masses", "method": {"name": "r²SCAN+U+rVV10 without spin–orbit coupling or phonons, as the bare bands' conductivity masses, averaged over each edge's carriers at 300 K", "program": "The DFT code and BoltzTraP2 26.3.1"}, "notes": ["A carrier's mass is the harmonic mean over directions.", "The distance to the next band is the least at one k-point, among the states within 0.1 eV of the edge.", "The moments are held in their order, which a real crystal may have lost at 300 K. Another order, even of nearly the same energy, can halve or double a heavy mass.", "Values are capped at 50 mₑ. A heavier mass is only rough, and the interpolation's noise can make it far too light.", "These masses can depend strongly on the U, and with the same U two codes differed by a quarter in one of our tests. Real carriers in such a crystal may hop as small polarons, which are left out.", "The remaining notes are on the crystal's structure and ground state.", "In our tests on five chlorides and bromides, the gap in r²SCAN with a U was up to 1.5 eV too narrow.", "r²SCAN+U+rVV10 can choose the wrong magnetic order, or give one to a crystal that really has none."], "caution": "Some of these results are doubtful; see the notes after them.", "values": {"electron_mass_mₑ": 12, "electron_masses_by_direction_mₑ": {"along b": 4.4, "at 17° from [101]": "over 50", "at 15° from [10−1]": "over 50"}, "electron_density_of_states_mass_mₑ": 14, "effective_density_of_conduction_states_at_300_K_per_cm3": 1.4e+21, "distance_to_the_next_conduction_band_of_its_spin_eV": 1.71, "hole_mass_mₑ": 28, "hole_masses_by_direction_mₑ": {"at 14° from [10−1]": 18, "at 16° from [101]": 38, "along b": 41}, "hole_density_of_states_mass_mₑ": 16, "effective_density_of_valence_states_at_300_K_per_cm3": 1.6e+21, "distance_to_the_next_valence_band_of_its_spin_eV": 0.07}, "structure": {"cell": {"a": 6.862, "b": 10.889, "c": 6.626, "beta": 92.76}, "sites": [["K", "2a", 0, 0, 0], ["Ca", "2b", 0, 0.6807, 0.5], ["Ni", "2b", 0, 0.3298, 0.5], ["Cl", "4c", 0.1407, 0.4761, 0.6983], ["Cl", "4c", 0.1558, 0.1865, 0.6937], ["Cl", "4c", 0.225, 0.8234, 0.7359]], "relaxed_in": "r²SCAN+U+rVV10 (U = 2.4 eV on Ni)", "starting_structure": "a calculated one from the Alexandria database"}, "ground_state": {"method": "r²SCAN+U+rVV10", "program": "dft", "energy_above_hull_meV_per_atom": 136, "magnetic_order": "antiferromagnetic"}, "notes_on_the_results": {"notes": ["Electrons: 4.44 mₑ along b, 55 at 17° from [101] and 570 at 15° from [10−1], with a harmonic mean of 12.2. Their density-of-states mass, with all bands and valleys, is 14.5 mₑ. At the edge's own wavevector, the next band of its spin lies 1.76 eV higher. Among the states within 0.1 eV of the edge, that vertical distance falls to about 1.71 eV.", "The gap of these bands, 0.55 eV, is well under HSE06's, 1.59, but HSE06 can overstate the gaps of such compounds, so either may be the nearer.", "The real crystal may be a metal, without these band edges.", "The magnetic cell is twice as large as the crystal's primitive cell. That folds the bands, so the next band can be the same one, brought from another wavevector."], "on_the_method": {"known_error": "We have no test on magnets or on bands as narrow as its electrons' and holes', whose masses depend strongly on the functional and the U, and whose real carriers often hop as small polarons."}}, "run_times": {"this_property": ["r²SCAN+U+rVV10 single point with band energies, 5 runs (18 atoms, 96 k-points, spin-polarised): from 58 s (bands at 1 k-point) to 4.5 min (bands at 320 k-points) on 16 vCPUs (Intel Xeon), summing to 13 min.", "BoltzTraP2, band interpolation and Boltzmann transport (18 atoms, 20 bands, 196 irreducible k-points): 6 s on 4 vCPUs (AMD EPYC).", "Together these used 3.6 vCPU-hours."]}}